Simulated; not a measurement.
{"material": "amorphous SiO₂/largely crystalline HfO₂ with an oxide layer of 75% Lu and 25% Ba", "family": "dipole layers between amorphous silica and largely crystalline hafnia", "design": {"dopant": "Lu", "codopant": "Ba", "share": 25}, "added_cations_1e14_per_cm2": {"Ba": 1.81, "Lu": 5.44}, "method": "Learned potentials made this structure. NEP89 quenched the two films, and PET-MAD relaxed them, and then, with every mass set to 25 u, melted the middle of the stack at 5000 K, held it at 3200 K for 4.5 ps, cooled it to 1400 K in 9 ps and then to 100 K, and relaxed it. r²SCAN at 500 eV (PAW, Γ point, dipole correction) then relaxed it for up to 12 steps, towards 0.12 eV/Å. Atoms tagged 0 stayed where the potentials put them, and those tagged 2 moved as one body. The undoped stacks' and crystalline oxides' values were calculated beforehand in the DFT code, with the same PAW files. A threshold shift is the vacuum step of a blank, which is the same stack with a layer of HfO₂, less this stack's.", "check_against_measurements": "This method missed its check: for six elements, differences between mean shifts were 0.32 V off, where 0.25 was allowed and predicting no change gives 0.44. That supports a large change's direction, and not its size. The other quantities are unchecked. No measured shift was compared for Ba. No measured shift was compared for Lu.", "limits": "There is no silicon channel, gate metal or fixed charge, and the layer was put at the interface by hand. The potentials have no explicit long-range electrostatics. PET-MAD's energies favour large dipoles more than r²SCAN's do, so it probably exaggerates differences between layers. The slab's free faces can set its gap. The melt's height is fixed by an assumed volume for each oxide, which the added thickness mostly repeats.", "note": "This is one small glass. Its step scatters from glass to glass by 0.6 to 1.2 V, depending on the layer, so only the mean of many is a prediction. A state's shares are as the DFT code divides it among the atoms, and another division would give other shares.", "zero_of_the_shifts": "The blank only adds HfO₂ to HfO₂, which should shift nothing, yet its vacuum step lies 0.26 ± 0.05 V from that of the stack with no layer, for an unknown cause. So the zero of these shifts is unsure by about that much, and those from the blank were mostly more negative than the measured ones.", "threshold_shift_of_all_cells_V": {"mean": -0.548, "standard_error": 0.073, "cells": 128, "mean_from_the_stack_with_no_layer": -0.284}, "r2SCAN": {"vacuum_step_hafnia_less_silica_eV": -0.465, "slab_gap_eV": 3.624, "highest_filled_state_shares": {"O": 0.95, "Si": 0.0, "Hf": 0.05, "Lu": 0.0, "Ba": 0.0}, "lowest_empty_state_shares": {"O": 0.47, "Si": 0.04, "Hf": 0.05, "Lu": 0.04, "Ba": 0.41}, "threshold_shift_V": -1.035, "largest_force_left_eV_per_angstrom": 0.619, "dopants": {"Ba": {"effective_coordination_number": 5.54, "oxygen_bond_angstrom": 2.741, "share_of_its_oxygens_on_Si": 0.71, "share_of_its_oxygens_on_Hf": 0.36}, "Lu": {"effective_coordination_number": 5.47, "oxygen_bond_angstrom": 2.234, "share_of_its_oxygens_on_Si": 0.62, "share_of_its_oxygens_on_Hf": 0.46}}, "Si_O_Si_bridges": 39, "oxygens_on_one_Si": 18, "O_O_bonds": 0}, "structure_from_the_learned_potentials": {"cell_angstrom": [10.5, 10.5, 29.0], "elements": "O Si O O O O Si O O O Si O O O Si O O Si O Si O Si O O O Si O Si Si O Si Si O O O O Si O O O O O Si O O O O O Si Si Si Si O O O O O O O O Si O O Si Si Si O O Si O Si O O Hf O Hf Hf Hf Hf O Hf O Hf Hf O O Hf O Hf O Hf O Hf O O Hf O O O Hf O Hf O O O O O O O O O O Hf O O O O O O O O O O O Hf Hf Hf O Hf O O Hf O O O O Hf O Hf O Hf O O O O Lu O Lu O Ba O Ba Lu O O O O Lu Lu O O Lu O", "tags": "0101000010011010010001010111010000100011110111101101010110111110100100111122112212211212121122221111122122211221212221111222122111121211122221211111111111111111111", "positions_angstrom": [[2.121, 7.28, 5.155], [6.053, 8.638, 9.877], [10.264, 1.556, 7.89], [4.657, 10.034, 16.08], [2.691, 8.242, 7.644], [8.355, 8.876, 6.709], [4.831, 10.38, 6.038], [0.05, 10.174, 5.929], [4.342, 2.502, 15.832], [6.27, 8.581, 8.277], [0.687, 0.964, 6.666], [0.431, 6.867, 12.429], [1.121, 2.167, 9.949], [10.127, 7.461, 5.526], [0.024, 7.105, 10.895], [0.096, 8.623, 7.942], [5.405, 4.219, 6.304], [5.908, 5.562, 10.042], [1.073, 3.748, 7.494], [0.381, 2.865, 8.649], [3.674, 9.359, 5.46], [8.867, 4.473, 10.411], [3.021, 3.514, 5.632], [7.216, 9.596, 10.502], [0.8, 4.905, 5.171], [3.923, 4.994, 12.493], [4.515, 3.984, 13.679], [3.426, 3.365, 14.8], [0.868, 6.426, 5.738], [4.822, 4.997, 11.145], [1.425, 3.586, 5.919], [3.498, 0.993, 8.261], [4.831, 1.484, 5.564], [4.603, 10.494, 7.631], [5.369, 8.811, 13.842], [6.742, 6.724, 6.547], [9.913, 8.779, 6.479], [4.023, 2.496, 7.863], [3.689, 0.996, 9.841], [9.686, 0.338, 10.411], [8.552, 9.961, 12.748], [1.118, 6.819, 16.057], [6.857, 8.356, 6.791], [9.512, 5.959, 10.376], [2.561, 4.54, 15.482], [9.606, 3.694, 9.199], [6.261, 7.11, 10.469], [1.055, 6.288, 7.357], [4.118, 7.804, 14.161], [10.425, 7.974, 16.197], [1.317, 7.613, 8.247], [8.708, 9.768, 11.157], [0.813, 2.128, 5.516], [9.472, 8.348, 10.952], [2.126, 0.716, 7.409], [2.654, 8.573, 14.217], [0.802, 1.08, 12.298], [6.137, 9.443, 5.795], [7.257, 4.672, 10.136], [1.256, 7.271, 9.833], [3.477, 10.234, 10.837], [1.831, 10.014, 10.495], [3.978, 6.541, 13.131], [5.452, 5.758, 6.918], [5.953, 9.762, 15.105], [3.242, 7.932, 6.126], [4.287, 6.706, 6.311], [4.544, 9.088, 10.328], [4.372, 2.923, 6.32], [5.309, 5.519, 8.524], [0.74, 0.732, 10.724], [10.022, 8.811, 14.883], [9.301, 1.187, 17.083], [7.521, 7.927, 17.402], [2.604, 3.4, 21.824], [4.354, 4.814, 22.31], [4.055, 1.224, 17.433], [1.023, 5.854, 18.08], [4.354, 10.062, 22.324], [6.109, 5.926, 22.03], [5.976, 8.436, 19.814], [9.603, 3.396, 21.828], [0.854, 4.812, 22.31], [2.759, 8.664, 19.741], [9.0, 9.332, 18.016], [2.604, 0.674, 22.028], [9.54, 8.493, 19.797], [4.353, 8.688, 23.795], [9.575, 3.515, 19.687], [7.85, 3.439, 23.783], [2.356, 3.125, 19.58], [9.194, 7.017, 16.678], [9.605, 2.146, 23.412], [2.603, 8.648, 21.84], [4.351, 3.442, 23.781], [0.855, 10.06, 22.324], [9.983, 2.018, 14.522], [5.812, 7.124, 18.002], [0.84, 4.599, 20.149], [2.816, 8.769, 16.463], [6.412, 9.549, 18.156], [7.856, 4.812, 22.313], [0.854, 6.246, 23.841], [0.795, 8.886, 17.209], [4.355, 1.003, 23.84], [6.101, 3.402, 21.826], [6.102, 8.65, 21.84], [4.327, 7.239, 20.086], [7.836, 4.527, 20.166], [0.855, 1.002, 23.842], [0.857, 3.441, 23.781], [0.385, 7.093, 19.414], [2.605, 7.393, 23.419], [4.484, 4.566, 20.195], [7.86, 6.246, 23.844], [9.604, 0.669, 22.032], [6.106, 0.674, 22.03], [2.652, 4.717, 18.295], [10.262, 4.269, 17.735], [2.06, 0.148, 15.92], [0.878, 9.696, 20.038], [9.606, 5.924, 22.026], [9.602, 8.646, 21.839], [4.354, 6.247, 23.839], [6.103, 3.252, 19.548], [7.853, 10.06, 22.326], [6.105, 2.15, 23.411], [2.986, 10.013, 18.181], [4.399, 5.819, 18.592], [6.152, 1.69, 17.825], [7.888, 9.958, 20.247], [2.605, 2.151, 23.409], [8.009, 2.156, 19.562], [2.603, 5.926, 22.025], [2.18, 2.168, 17.61], [4.161, 2.142, 19.307], [7.808, 0.542, 18.413], [7.855, 1.001, 23.845], [9.606, 7.392, 23.419], [0.855, 8.688, 23.795], [6.106, 7.395, 23.421], [4.403, 9.762, 20.247], [7.85, 8.686, 23.797], [7.844, 7.454, 19.474], [3.649, 0.087, 12.365], [0.65, 3.183, 15.939], [6.774, 0.64, 14.853], [8.925, 0.239, 14.736], [0.087, 4.619, 14.427], [8.409, 7.32, 13.363], [5.805, 4.414, 17.978], [6.82, 3.164, 15.778], [1.58, 6.033, 14.053], [2.349, 4.656, 12.434], [7.182, 8.754, 15.576], [4.15, 7.314, 15.693], [2.24, 2.412, 14.212], [0.798, 0.458, 17.973], [2.148, 0.27, 13.792], [0.591, 2.054, 19.596], [9.144, 3.793, 11.825], [0.364, 3.18, 12.842], [2.794, 7.327, 18.104]]}, "structure_after_r2SCAN": {"cell_angstrom": [10.5, 10.5, 29.0], "elements": "O Si O O O O Si O O O Si O O O Si O O Si O Si O Si O O O Si O Si Si O Si Si O O O O Si O O O O O Si O O O O O Si Si Si Si O O O O O O O O Si O O Si Si Si O O Si O Si O O Hf O Hf Hf Hf Hf O Hf O Hf Hf O O Hf O Hf O Hf O Hf O O Hf O O O Hf O Hf O O O O O O O O O O Hf O O O O O O O O O O O Hf Hf Hf O Hf O O Hf O O O O Hf O Hf O Hf O O O O Lu O Lu O Ba O Ba Lu O O O O Lu Lu O O Lu O", "tags": "0101000010011010010001010111010000100011110111101101010110111110100100111122112212211212121122221111122122211221212221111222122111121211122221211111111111111111111", "positions_angstrom": [[2.121, 7.28, 5.155], [6.06, 8.695, 9.873], [10.264, 1.556, 7.89], [5.242, 10.276, 15.747], [2.691, 8.242, 7.644], [8.355, 8.876, 6.709], [4.831, 10.38, 6.038], [0.05, 10.174, 5.929], [4.67, 2.659, 15.659], [6.27, 8.581, 8.277], [0.687, 0.964, 6.666], [0.701, 7.338, 12.43], [1.08, 2.192, 10.006], [10.127, 7.461, 5.526], [0.186, 7.115, 10.935], [0.096, 8.623, 7.942], [5.405, 4.219, 6.304], [6.002, 5.627, 10.001], [1.073, 3.748, 7.494], [0.381, 2.865, 8.649], [3.674, 9.359, 5.46], [8.964, 4.428, 10.499], [3.021, 3.514, 5.632], [7.291, 9.621, 10.387], [0.8, 4.905, 5.171], [4.071, 5.059, 12.386], [4.601, 4.023, 13.549], [3.561, 3.431, 14.735], [0.868, 6.426, 5.738], [4.99, 4.926, 11.071], [1.425, 3.586, 5.919], [3.498, 0.993, 8.261], [4.831, 1.484, 5.564], [4.603, 10.494, 7.631], [5.868, 8.88, 13.543], [6.742, 6.724, 6.547], [9.913, 8.779, 6.479], [4.023, 2.496, 7.863], [3.656, 1.072, 9.83], [9.796, 0.188, 10.297], [8.808, 9.694, 12.53], [1.73, 7.424, 15.817], [6.857, 8.356, 6.791], [9.952, 5.672, 10.89], [2.706, 4.67, 15.359], [9.656, 3.772, 9.191], [6.194, 7.176, 10.458], [1.055, 6.288, 7.357], [4.599, 7.919, 13.952], [11.062, 8.582, 16.038], [1.317, 7.613, 8.247], [8.81, 9.562, 10.941], [0.813, 2.128, 5.516], [9.446, 8.099, 10.612], [2.126, 0.716, 7.409], [3.182, 8.742, 14.018], [0.57, 1.18, 12.394], [6.137, 9.443, 5.795], [7.46, 4.92, 10.098], [1.351, 7.245, 9.809], [3.564, 10.391, 10.924], [1.896, 10.113, 10.764], [4.287, 6.605, 13.003], [5.452, 5.758, 6.918], [6.405, 10.068, 14.622], [3.242, 7.932, 6.126], [4.287, 6.706, 6.311], [4.597, 9.231, 10.381], [4.372, 2.923, 6.32], [5.309, 5.519, 8.524], [0.71, 0.765, 10.809], [10.787, 9.551, 14.735], [10.288, 2.282, 17.463], [8.166, 8.665, 17.121], [3.404, 4.008, 21.529], [5.155, 5.422, 22.015], [4.968, 1.507, 17.395], [1.798, 6.356, 18.123], [5.154, 10.669, 22.028], [6.909, 6.534, 21.734], [6.61, 8.998, 19.554], [10.403, 4.004, 21.533], [1.654, 5.42, 22.015], [3.364, 9.042, 19.493], [9.651, 10.104, 17.578], [3.404, 1.282, 21.732], [10.363, 9.134, 19.442], [5.153, 9.295, 23.5], [10.339, 3.897, 19.361], [8.65, 4.047, 23.487], [3.279, 3.614, 19.381], [9.722, 7.664, 16.255], [10.405, 2.753, 23.116], [3.404, 9.256, 21.545], [5.151, 4.05, 23.485], [1.655, 10.668, 22.028], [9.91, 2.481, 14.507], [6.503, 7.772, 17.715], [1.605, 5.172, 19.869], [3.465, 9.058, 16.257], [7.055, 10.254, 17.972], [8.656, 5.42, 22.018], [1.654, 6.854, 23.545], [1.331, 9.216, 17.333], [5.155, 1.611, 23.545], [6.901, 4.01, 21.531], [6.902, 9.257, 21.545], [5.027, 7.762, 19.784], [8.674, 5.124, 19.857], [1.655, 1.61, 23.546], [1.657, 4.048, 23.485], [1.458, 7.788, 19.504], [3.405, 8.001, 23.124], [5.264, 5.159, 19.895], [8.66, 6.854, 23.548], [10.404, 1.277, 21.737], [6.906, 1.282, 21.734], [3.407, 5.153, 18.037], [10.868, 5.0, 17.573], [2.523, 0.313, 15.797], [1.643, 10.379, 19.806], [10.406, 6.532, 21.73], [10.402, 9.253, 21.543], [5.154, 6.855, 23.544], [6.915, 3.932, 19.289], [8.653, 10.667, 22.03], [6.905, 2.758, 23.115], [3.791, 10.288, 17.926], [5.141, 6.33, 18.229], [6.999, 2.256, 17.333], [8.816, 10.576, 19.948], [3.405, 2.758, 23.114], [8.608, 2.708, 19.509], [3.403, 6.534, 21.729], [3.16, 2.39, 17.681], [5.171, 2.656, 19.141], [8.55, 1.226, 18.212], [8.655, 1.609, 23.55], [10.406, 8.0, 23.124], [1.655, 9.295, 23.5], [6.906, 8.003, 23.126], [5.139, 10.319, 19.973], [8.65, 9.294, 23.501], [8.68, 8.122, 19.075], [3.811, 0.398, 12.39], [0.69, 3.677, 15.872], [7.074, 0.957, 14.134], [9.238, 0.523, 14.101], [0.211, 5.078, 14.228], [8.833, 7.379, 13.634], [6.523, 4.98, 17.622], [7.062, 3.465, 15.07], [1.914, 6.333, 13.934], [2.474, 4.87, 12.306], [7.787, 9.338, 15.208], [4.741, 7.475, 15.492], [2.302, 2.531, 14.166], [1.606, 0.987, 17.872], [2.21, 0.303, 13.763], [1.498, 2.658, 19.536], [9.047, 3.513, 11.805], [0.434, 3.44, 12.8], [3.48, 7.694, 17.839]]}, "run_times": ["melt and quench of 2 cells with the learned potential PET-MAD, 64 runs (163 atoms): 1,997 to 6,034 s each on 4 vCPUs (AMD EPYC, Intel Xeon).", "r²SCAN relaxation, 128 runs (163 atoms): 150 to 2,032 s each on 16 vCPUs (AMD EPYC, Intel Xeon).", "HSE06 single point, 4 runs (163 atoms): 460 to 1,134 s each on 16 vCPUs (AMD EPYC, Intel Xeon)."]}